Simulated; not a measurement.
{"formula": "Ba(N3)2", "space_group": "P2_1/m", "property": "the electronic and static permittivities, Born charges and optical vibrations at Γ", "method": {"name": "the dielectric response, starting from the crystal as relaxed in BLYP", "program": "our DFT code", "run_in": "BLYP", "as_run": ["Our DFT code calculated the response to a field and the vibrations at Γ by perturbation theory in BLYP, for the relaxed crystal."], "by_quantity": ["birefringence: BLYP, of the electrons alone, at long wavelengths; in size", "refractive index: BLYP, of the electrons alone, at long wavelengths"], "in_general": "Perturbation theory gives the electronic permittivity and, except in most magnets, the Born charges. Where it can't take the ground state's functional, another stands in. Harmonic vibrations give the ions' part. Against measurements, r²SCAN's electronic permittivity was typically 5% off (HSE06's 2%), at worst 31% high or 66% low, and the top frequency 3%. Across 120 crystals, r²SCAN's static permittivity was typically 4% off below 20, and 21% above. Our DFT code gives the electrons' response and force constants. A repeat uses VASP. Our own scripts take slopes where runs give only forces or Berry phases, impose symmetry and sum rules, find the modes, and apply Gonze and Lee's formulas."}, "notes": ["Our DFT code calculated the response to a field and the vibrations at Γ by perturbation theory in BLYP, for the relaxed crystal."], "structure": {"cell": {"a": 5.59, "b": 4.475, "c": 9.971, "beta": 98.94}, "sites": [["Ba", "2e", 0.1751, 0.25, 0.2205], ["N", "2e", 0.1402, 0.25, 0.9022], ["N", "2e", 0.3472, 0.25, 0.8875], ["N", "2e", 0.5528, 0.25, 0.875], ["N", "2e", 0.7148, 0.25, 0.3429], ["N", "2e", 0.7456, 0.25, 0.463], ["N", "2e", 0.7758, 0.25, 0.5834]], "relaxed_in": "BLYP", "starting_structure": "a measured one from the Crystallography Open Database"}, "values": {"electronic_permittivity": 2.88, "static_permittivity": 8.3, "refractive_index": 1.696, "birefringence": 0.312, "lowest_optical_vibration_at_Γ_in_cm⁻¹": 44, "highest_vibration_at_Γ_without_the_longitudinal_shift_in_cm⁻¹": 2108, "highest_vibration_at_Γ_with_the_longitudinal_shift_in_cm⁻¹": 2144}, "notes_on_the_results": {"notes": ["Electronic permittivity ε∞, with the ions held: 2.32 along b, and from 2.95 to 3.37 in the plane of a and c, with a mean of 2.88. Well below the gap and above the vibrations, the mean gives a refractive index of 1.696, and the birefringence is 0.312.", "Born charges in e, as means over directions, with their range over an element's sites: Ba +2.86, N −1.49 to +1.27.", "Static permittivity, with the ions free and the cell held: 6.33 along b, and from 8.88 to 9.59 in the plane of a and c, with a mean of 8.27. Of the 5.39 that the ions add to the mean, 1.68 comes from the vibration at 102 cm⁻¹ (kinetic energy 68% N and 32% Ba), 1.52 from that at 125 cm⁻¹ (72% N and 28% Ba) and 0.69 from that at 105 cm⁻¹ (81% N and 19% Ba). The lowest vibration that adds 0.1 or more is at 93 cm⁻¹ (88% N and 12% Ba), and adds 0.58. The polar vibrations' mean frequency, weighted by what each adds and taken over inverse squares, is 112 cm⁻¹.", "Optical vibrations at Γ, without the longitudinal shift, run from 44 to 2108 cm⁻¹, and number 39. The lowest one's kinetic energy is 77% Ba and 23% N, and the highest one's 100% N. With the field that a long polar wave brings, the highest frequency in any direction is 2144 cm⁻¹."]}, "run_times": {"this_calculation": ["Our DFT code, BLYP DFPT Γ-point phonons, permittivity and Born charges with their ground state (14 atoms, 50 k-points, 72-point k-mesh for the field's response in a reduced basis): 67 s on 16 vCPUs (AMD EPYC)."]}}